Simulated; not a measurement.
{"formula": "Th2O(PO4)2", "space_group": "Cmce", "property": "elastic stiffness", "method": {"name": "r²SCAN, from the stresses under strains of about 1% with the atoms relaxed, at 0 K", "program": "dft", "known_error": "In our tests of r²SCAN on semiconductors and insulators without moments, the bulk modulus was typically 6% from the measured one (167 crystals), and the shear modulus 4%, mostly too high (57)."}, "notes": ["The constants are the independent ones, in Voigt's notation, with x along a and y in the plane of a and b.", "The first three moduli are a polycrystal's, as Hill's means of Reuss's and Voigt's bounds, and they give the sound speeds and the Debye temperature. The hydrostatic bulk modulus is a single crystal's, in the limit of zero pressure. The minimum conductivity is Cahill's estimate of what vibrations alone would carry in the same solid fully disordered, at high temperature, and isn't the crystal's.", "An elastically stable crystal can still have unstable vibrations.", "The values leave out spin–orbit coupling.", "The remaining notes are on the crystal's structure and ground state.", "The gap in r²SCAN is typically 20 to 30% too narrow, by our tests."], "values": {"bulk_modulus_GPa": 132, "shear_modulus_GPa": 36.3, "young_modulus_GPa": 99.8, "poisson_ratio": 0.37, "elastically_stable": true, "elastic_constants_GPa": {"C11": 220, "C12": 61.8, "C13": 64.9, "C22": 216, "C23": 142, "C33": 232, "C44": 31.2, "C55": 24.6, "C66": 18.9}, "density_g_per_cm3": 5.15, "hydrostatic_bulk_modulus_GPa": 131, "bulk_modulus_bounds_GPa": [131, 134], "shear_modulus_bounds_GPa": [31.0, 41.6], "universal_anisotropy_index": 1.7, "bulk_over_shear_modulus": 3.65, "young_moduli_along_x_y_z_GPa": [198, 128, 136], "linear_compressibilities_along_x_y_z_per_TPa": [3.3, 2.43, 1.9], "longitudinal_sound_speed_km_per_s": 5.92, "transverse_sound_speed_km_per_s": 2.66, "mean_sound_speed_km_per_s": 3.0, "debye_temperature_K": 349, "minimum_lattice_thermal_conductivity_W_per_m_K": 0.96}, "structure": {"cell": {"a": 7.219, "b": 9.266, "c": 12.915}, "sites": [["Th", "8f", 0, 0.2072, 0.0725], ["P", "8f", 0, 0.1104, 0.3595], ["O", "4a", 0, 0, 0], ["O", "8f", 0, 0.0519, 0.6236], ["O", "8f", 0, 0.1462, 0.2448], ["O", "16g", 0.167, 0.1822, 0.416]], "relaxed_in": "r²SCAN", "starting_structure": "a calculated one from the Materials Project"}, "ground_state": {"method": "r²SCAN", "program": "dft", "energy_above_hull_meV_per_atom": 9, "magnetic_order": "none"}, "run_times": {"this_property": ["r²SCAN relaxation in a fixed cell for the elastic constants, 7 runs (26 atoms, 48 k-points): from 16 s (2 steps) to 48 s (6 steps) on 16 vCPUs, summing to 3.6 min."]}}